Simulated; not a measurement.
{"formula": "PuIBr", "space_group": "C2/m", "property": "relaxed structure and formation energy", "method": {"name": "r²SCAN+rVV10", "program": "dft", "known_error": "On compounds of Pa to Cm in our tests, with or without rVV10, it missed over 50 measured formation enthalpies by 0.07 to 0.08 eV per atom and 147 volumes by 2.2% on average."}, "notes": ["A learned potential took the relaxation's first steps, and DFT finished it. No distortion of lower symmetry was looked for, except any that an order of spins or orbitals brings, so the crystal may be unstable against one.", "The values with spin–orbit coupling rest on a further run, with no atom moved and the spins started along c. All the others leave it out. With Pa to Cm we haven't tested the coupling's effect on the formation energy against measurement, and it can differ much between functionals and between programs.", "The hull is built from a list of measured and predicted phases of these elements, in the same method. Most of those were relaxed by a learned potential and then loosely by DFT, which in a few left the potential's cell as it was.", "In our tests the cohesive energies of Th to Cm missed by up to 1 eV per atom.", "The density takes Pu's mass number as 244.", "Our list of phases has no other structure of this formula, so none was compared.", "A partly filled 5f shell has several states in r²SCAN, and a calculation can end in one that is up to 0.1 eV per atom above the lowest, with another gap and another ranking of the magnetic orders. In our tests, r²SCAN's volumes for metals with moments on plutonium ran from 6% too small to 10% too large. In our tests, r²SCAN put plutonium's dihalides, Pu₂Cl₅ and Pu₂Br₅ 50 to 150 meV per atom below mixtures of the metal and the trihalide. That is doubtful, since a study of the phase diagram of Pu and PuCl₃ found no lower chloride (Los Alamos report LADC-5728).", "The moments on plutonium are the spins alone, without the orbital moment, which opposes the spin and is usually as large or larger. The real moments on plutonium, and their order, may be quite different, and in many such metals they vanish. With five 5f electrons plutonium's real moment is about 1 μB at most, and with six it is zero, so a larger spin here doesn't mean a larger real moment.", "Plutonium has no stable isotope, so this crystal is radioactive.", "DFT can miss strong correlation in the 5f bands of plutonium, so the real states at the Fermi level may be quite different.", "Without a U, r²SCAN+rVV10 can turn an insulating oxide or halide with moments into a metal.", "r²SCAN+rVV10 can give a metal moments that are too large, or that the real one lacks, and can choose the wrong order."], "caution": "Some of these results are doubtful; see the notes after them.", "structure": {"cell": {"a": 15.722, "b": 4.12, "c": 7.077, "beta": 114.8}, "sites": [["Pu", "4i", 0.2495, 0, 0.2618], ["I", "4i", 0.1091, 0, 0.7858], ["Br", "4i", 0.3797, 0, 0.7077]], "relaxed_in": "r²SCAN+rVV10", "before_relaxation": {"source": "a calculated one from the Alexandria database", "space_group": "C2/m", "cell": {"a": 16.452, "b": 4.248, "c": 7.308, "beta": 113.67}, "sites": [["Pu", "4i", 0.2492, 0, 0.2541], ["I", "4i", 0.1183, 0, 0.7967], ["Br", "4i", 0.3636, 0, 0.6879]]}}, "values": {"formation_energy_eV_per_atom": -1.572, "energy_above_hull_meV_per_atom": 37, "cohesive_energy_eV_per_atom": 3.78, "band_gap_eV": 0.0, "states_at_fermi_level_per_eV_per_atom": null, "unenhanced_sommerfeld_coefficient_mJ_per_K2_per_mol_of_atoms": null, "density_g_per_cm3": 7.2, "volume_Å3_per_atom": 34.68, "magnetic_order": "ferromagnetic", "kind_of_order_is_decided_in_this_method": false, "net_moment_μB_per_formula_unit": 6.0, "formation_energy_with_spin_orbit_eV_per_atom": -1.501, "band_gap_with_spin_orbit_eV": 0.0, "states_at_fermi_level_with_spin_orbit_per_eV_per_atom": null, "dimensions_of_bonding": 2, "is_polar": false, "nearest_neighbours_Å": {"Pu–Br": 2.95, "Pu–I": 3.15}, "neighbours": {"Pu": "3 Br (1 at 2.95 and 2 at 2.96 Å) and 3 I (2 at 3.15 and 1 at 3.16 Å) [PuBr₃I₃ octahedron, angles 82 to 96°]", "I": "3 Pu (2 at 3.15 and 1 at 3.16 Å)", "Br": "3 Pu (1 at 2.95 and 2 at 2.96 Å)"}, "shortest_distances_of_other_pairs_Å": {"Pu–Pu": 3.95}, "lowest_mixture_of_other_formulas": [{"formula": "PuI2", "space_group": "I4/mmm", "share_of_atoms": 0.5, "formation_energy_eV_per_atom": -1.401, "structure_is_by_analogy": true}, {"formula": "Pu3Br7", "space_group": "P6_3mc", "share_of_atoms": 0.476, "formation_energy_eV_per_atom": -1.907, "structure_is_from": "Alexandria"}, {"formula": "Pu", "share_of_atoms": 0.024}], "energy_above_that_mixture_meV_per_atom": 37}, "notes_on_the_results": {"notes": ["Through its 3 I and 3 Br, Pu shares edges with 6 Pu.", "The strongest bonds, judged by their lengths, form layers, and the shortest contact between those is I–Br at 3.99 Å.", "The formation energy is relative to distorted δ-Pu (not its usual form, antiferromagnetic in r²SCAN+rVV10, unlike the real metal), solid I₂ and solid Br₂.", "The magnetic order is undecided, since the lowest states are too close to rank with confidence.", "No value is given for the states at the Fermi level or the Sommerfeld coefficient, since the states vary too steeply with energy there for an average to describe them."]}, "run_times": {"relaxation_and_ground_state": ["The learned potential PET-OMat, first guess at the structure, which DFT may not use (6 atoms): 8 s on 4 vCPUs (Intel Xeon).", "r²SCAN+rVV10 single point, 7 runs (6 atoms, spin-polarised): from 22 s (98 k-points, light settings) to 2.1 min (80 k-points, light settings) on 4 vCPUs (AMD EPYC), summing to 5.1 min.", "r²SCAN+rVV10 single point, 11 runs (spin-polarised, light settings): from 13 s (12 atoms, 49 k-points) to 2.5 min (12 atoms, 48 k-points) on 16 vCPUs, summing to 11 min.", "r²SCAN+rVV10 relaxation, 6 runs (spin-polarised): from 54 s (6 atoms, 200 k-points, 2 steps) to 7.6 min (6 atoms, 200 k-points, 23 steps) on 16 vCPUs, summing to 20 min.", "r²SCAN+rVV10 single point with band energies, 2 runs (6 atoms, 480 k-points, spin-polarised): 53 s (bands at 19 k-points) and 54 s (bands at 282 k-points) on 16 vCPUs (AMD EPYC).", "r²SCAN+rVV10 single point with density of states (6 atoms, 80 k-points, 640-point k-mesh for the density of states, spin-polarised): 23 s on 16 vCPUs (AMD EPYC).", "r²SCAN+rVV10+SOC single point with density of states (6 atoms, 80 k-points, 640-point k-mesh for the density of states): 1.8 min on 16 vCPUs (AMD EPYC).", "Together these used 9.8 vCPU-hours."]}}